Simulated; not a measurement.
{"film": "amorphous In–Ga–Zn oxide (In:Ga:Zn = 1:2:1)", "defect": "two H in an oxygen vacancy", "method": "Plane-wave PAW DFT in VASP 6.6.1, with the potentials In_d, Ga_d_GW, Zn, O and H, at 450 eV, in a periodic amorphous cell of about 72 metal atoms, made self-consistent at the one k-point (¼, ¼, ¼). Each run begins with a rough one in PBEsol, which in a charged cell gives a BRMIX warning, as it starts from neutral atoms. Every run is a single point at a structure that r²SCAN relaxed in our DFT code, in a cell that a learned potential had quenched. A defect's structure is a minimum from a search about one site. It needn't be the lowest there, nor its charge the stable one. The cell has one defect for about 100 O, and a uniform background cancels any charge. Its O are matched to the perfect film's by the least movement, which also names any vacant site, and a distance from the defect is from the nearest of that site and its H. r²SCAN and LAK are meta-GGAs, and HSE06 is a screened hybrid. A quadrupole coupling, as NMR sees it, is C_Q = eQV_zz/h, where V_zz is the largest principal value in size of the electric field gradient at the nucleus, with the atoms at rest and no spin. η is that tensor's asymmetry, from 0 to 1, and near 1 the sign of C_Q means little. Q is 2.85783 for ²H, −25.58 for ¹⁷O, 772 for ¹¹⁵In, 107 for ⁷¹Ga and 122 for ⁶⁷Zn, in mb (Pyykkö, Mol. Phys. 116, 1328, 2018), the last good to 8%. The cores are frozen, so their polarisation is left out. The atoms described are any H, any hydroxyl's O, the nearest metal to any H on metal and, where electrons are trapped, the nearby metal or pair of metals whose spheres gain most s electrons in r²SCAN. Beside an H, those must also match the metals that hold the electrons in our DFT code. If that leaves no O or no metal, the most changed one is added, which is that within 4 Å whose 1s level the defect moves most, up or down. In, Ga and Zn count as bonded to O within 2.65, 2.35 and 2.5 Å, and to H within 2.45, 2.2 and 2.25, and H to O within 1.3.", "film's_making": "The film is modelled by 8 cubic, periodic and stoichiometric cells of 171 atoms, with no surface and no hydrogen of their own. A learned potential cooled each from a melt, at 10 K/ps from 1,900 to 700 K, at no pressure. r²SCAN relaxed the cells to zero pressure, though a cube keeps a shear stress of about 1 GPa, and aged them: it put a vacancy (neutral, and +2) or a proton at each O, or a hydride beside each metal atom, relaxed, undid that and relaxed again, and kept any form that was over 0.04 eV lower with no O–O or metal–metal bond. A wider search can still find lower ones. A sputtered or ALD film isn't made so, and its structure may differ.", "known_errors": "Against PySCF's r²SCAN with all electrons in 11 small molecules, the gradients at In, Ga and Zn were on average 10 to 12% too small with the usual potentials, and 2 to 4% with semicore ones, which free the next s and p shells. With either they were about 4% too small at O, and 3% too large at H. In four cells of amorphous InGaZnO₄, semicore potentials raised In's by 10%, Ga's by 9% and Zn's by 4%. No value here is corrected for that. In five defects' cells with the usual potentials, a cutoff of 600 eV or four k-points moved an element's in r²SCAN by under 1% on average. No larger cell was tried, and no second code has repeated a film.", "lab_check": "Against seven measured couplings of Zn, Ga and O in crystalline oxides and hydroxides, r²SCAN's median miss was 20%, which misses our bar of 15%, LAK's 20% and HSE06's 18%. r²SCAN's were 20 to 26% too small at three Ga, 43% at the one Zn, and up to 17% too large at three O. With semicore potentials, which we tried afterwards, its median miss was 18%. We found none at In or H, or in a film.", "series": "Quadrupole couplings: pairs of H in oxygen vacancies in amorphous In–Ga–Zn oxide (In:Ga:Zn = 1:2:1)", "cell": {"name": "cell 8, site 113", "atoms_with_no_defect": "In18 Ga36 Zn18 O99", "side_Å": 12.93, "film's_density_g/cm³": 5.66}, "charge": "0", "hydrogen_is": "two H on metals", "metals_about_the_vacant_site_in_the_perfect_film": "Ga2Zn", "atoms_within_4_Å_of_the_defect_or_described_below,_by_their_numbers_in_this_cell,_xyz_in_Å": "the vacant site: -0.11 0.73 -0.90; H 170: 0.00 0.00 0.00; H 171: -0.61 0.63 -2.05; Ga 30: -0.68 2.20 -2.31; Ga 44: 1.58 0.15 -0.28; Zn 57: -1.35 -0.48 -1.06; O 157: -1.15 1.36 1.69; O 134: 0.12 2.03 -3.96; O 108: 2.04 -0.08 -2.02; O 138: 2.10 -1.24 0.79; Ga 45: 0.65 1.58 1.96; O 143: 1.97 1.73 0.63; O 131: -2.41 2.70 -1.98; O 76: -2.81 -0.98 -2.75; Zn 66: 1.70 1.04 -3.62; O 147: 0.46 3.45 -1.58; O 122: -1.26 -2.43 -0.85; O 77: -2.99 0.10 -0.09; O 84: -2.05 -1.31 2.26; Zn 71: -2.37 -2.33 0.75; Ga 39: -2.83 0.41 1.90; O 101: 1.69 0.49 3.01; O 93: -0.01 -2.39 -3.82; O 136: -1.64 0.21 -5.63; O 82: 1.60 -3.10 -1.44; In 2: -3.80 2.09 -0.58; In 0: -1.94 -2.89 -3.05; Ga 43: 2.77 -1.22 2.51; Zn 68: -0.62 -2.01 3.35; Ga 38: 2.70 -2.91 0.12; In 3: -0.95 2.22 -5.68", "nuclei": [{"nucleus": "²H of atom 170", "is": "an H on metal", "neighbours_(and_how_many_O_each_metal_has)": "Ga at 1.61 Å (3 O), Zn at 1.78 Å (3 O); nearest O at 2.45 and 2.56 Å; H at 2.23 Å", "C_Q_MHz": {"r²SCAN": 0.079, "LAK": 0.082, "HSE06": 0.081}, "η": {"r²SCAN": 0.24, "LAK": 0.24, "HSE06": 0.24}}, {"nucleus": "²H of atom 171", "is": "an H on metal", "neighbours_(and_how_many_O_each_metal_has)": "Ga at 1.60 Å (3 O), Zn at 1.66 Å (3 O); nearest O at 2.47 and 2.75 Å; H at 2.23 Å", "C_Q_MHz": {"r²SCAN": 0.1, "LAK": 0.103, "HSE06": 0.102}, "η": {"r²SCAN": 0.17, "LAK": 0.17, "HSE06": 0.18}}, {"nucleus": "¹⁷O of atom 138", "is": "the most changed O within 4 Å", "neighbours_(and_how_many_O_each_metal_has)": "Ga at 1.83 Å (3 O), Ga at 1.85 Å (5 O), Ga at 1.89 Å (5 O)", "from_the_defect_Å": 2.56, "in_the_perfect_film": "Ga at 1.86 Å (4 O), Ga at 1.90 Å (5 O), Ga at 1.92 Å (5 O)", "moved_from_there_Å": 0.24, "in_the_perfect_film_in_r²SCAN": {"C_Q_MHz": 4.45, "η": 0.63}, "C_Q_MHz": {"r²SCAN": 4.89, "LAK": 4.52, "HSE06": 5.14}, "η": {"r²SCAN": 0.38, "LAK": 0.39, "HSE06": 0.37}}, {"nucleus": "⁷¹Ga of atom 44", "is": "the nearest metal to an H on metal", "neighbours": "O at 1.81, 1.83 and 1.86 Å; H at 1.61 Å; nearest metal Ga at 2.82 Å", "from_the_defect_Å": 1.61, "in_the_perfect_film": "O at 1.80, 1.85, 1.86 and 1.88 Å; nearest metal Ga at 2.87 Å", "moved_from_there_Å": 0.24, "in_the_perfect_film_in_r²SCAN": {"C_Q_MHz": -19.6, "η": 0.94}, "C_Q_MHz": {"r²SCAN": -9.7, "LAK": -9.7, "HSE06": -10.2}, "η": {"r²SCAN": 0.25, "LAK": 0.26, "HSE06": 0.26}}, {"nucleus": "⁷¹Ga of atom 30", "is": "the nearest metal to an H on metal", "neighbours": "O at 1.83, 1.84 and 1.84 Å; H at 1.60 Å; nearest metal Zn at 2.93 Å", "from_the_defect_Å": 1.6, "in_the_perfect_film": "O at 1.83, 1.84, 1.84 and 1.84 Å; nearest metal Zn at 3.01 Å", "moved_from_there_Å": 0.38, "in_the_perfect_film_in_r²SCAN": {"C_Q_MHz": -3.4, "η": 0.98}, "C_Q_MHz": {"r²SCAN": 22.1, "LAK": 21.9, "HSE06": 22.6}, "η": {"r²SCAN": 0.03, "LAK": 0.03, "HSE06": 0.06}}], "other_atoms_within_4_Å": {"columns": "the atom (and its neighbours), its distance from the defect in Å, C_Q in MHz in the perfect film in r²SCAN, the same here in r²SCAN, LAK and HSE06, and η here in r²SCAN", "rows": ["Zn 57 (3 O and 2 H, was 4 O) 1.66 23.8 14.0 14.2 14.4 0.77", "O 157 (Ga2Zn) 2.45 -5.42 -4.85 -4.56 -5.07 0.86", "O 134 (InGaZn) 2.47 5.60 5.49 5.12 5.69 0.10", "O 108 (Ga2Zn) 2.55 5.55 6.08 5.70 6.25 0.30", "Ga 45 (4 O) 2.60 -18.3 -18.7 -18.8 -19.5 0.73", "O 143 (InGa2) 2.70 6.01 5.63 5.31 5.81 0.49", "O 131 (InGaZn) 2.74 5.23 5.01 4.58 5.28 0.74", "O 76 (In3Zn) 2.81 -1.92 2.42 2.21 2.58 0.72", "Zn 66 (4 O) 2.82 -22.4 18.7 19.4 19.2 0.89", "O 147 (InGa2) 2.86 5.82 5.49 5.13 5.70 0.64", "O 122 (In2Zn2) 2.87 4.11 4.11 3.86 4.28 0.43", "O 77 (In2GaZn) 2.99 1.76 1.40 1.30 1.50 0.71", "O 84 (GaZn2) 3.32 4.75 4.97 4.61 5.13 0.45", "Zn 71 (3 O) 3.40 54.1 54.6 55.3 55.1 0.43", "Ga 39 (6 O) 3.44 -8.4 -10.1 -10.3 -10.7 0.29", "O 101 (InGa2) 3.48 5.05 4.93 4.53 5.18 0.32", "O 93 (In2Ga) 3.55 4.49 4.62 4.21 4.90 0.58", "O 136 (In3Ga) 3.74 1.55 1.64 1.53 1.71 0.69", "O 82 (InGa2) 3.77 5.22 5.17 4.78 5.40 0.82", "In 2 (5 O) 3.80 78 115 114 122 0.62", "In 0 (6 O) 3.89 202 199 197 208 0.98", "Ga 43 (5 O) 3.93 5.5 10.3 10.6 10.7 0.71", "Zn 68 (4 O) 3.96 32.5 31.9 32.6 32.3 0.26", "Ga 38 (5 O) 3.97 -19.0 -15.6 -15.7 -16.2 0.97", "In 3 (6 O, was 5 O) 3.97 289 240 236 250 0.28"]}, "run_times": ["r²SCAN ground state, with core levels and field gradients, in VASP, 2 runs (171 to 172 atoms): 703 to 720 s each on 16 vCPUs (AMD EPYC, Intel Xeon).", "LAK ground state, with core levels and field gradients, in VASP (172 atoms): 1,122 s on 16 vCPUs (AMD EPYC).", "HSE06 ground state, with core levels and field gradients, in VASP (172 atoms): 3,417 s on 16 vCPUs (AMD EPYC)."]}